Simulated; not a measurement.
{"formula": "K2AuPO4", "space_group": "P2_1/m", "property": "electric field gradients and quadrupole couplings", "method": {"name": "r²SCAN", "program": "dft", "known_error": "These runs use's own PAW data, which differ from the ground state's."}, "notes": ["The gradients are for atoms at rest. Vzz is the tensor's principal value of largest size. A coupling is the size of eQVzz/h, for the isotope's tabulated quadrupole moment Q (Stone, IAEA, INDC(NDS)-0833, 2021). A site's number counts its element's sites in the structure's order.", "Spin–orbit coupling is left out, which can move the gradients at and beside Au. In our tests it moved some heavy elements' by next to nothing, and Bi's in Bi₂Se₃ by over half.", "The remaining notes are on the crystal's structure and ground state.", "In our tests on compounds of Rh, Ir, Pd, Pt or Au with oxygen or a halogen, the gap in r²SCAN was typically 30 to 50% narrower than HSE06's, which may itself be too wide."], "caution": "Some of these results are doubtful; see the notes after them.", "structure": {"cell": {"a": 6.176, "b": 5.863, "c": 7.507, "beta": 94.5}, "sites": [["K", "2e", 0.1967, 0.25, 0.5473], ["K", "2e", 0.5102, 0.25, 0.1647], ["Au", "2a", 0, 0, 0], ["P", "2e", 0.7159, 0.25, 0.7006], ["O", "2e", 0.519, 0.25, 0.8101], ["O", "2e", 0.6652, 0.25, 0.4998], ["O", "4f", 0.139, 0.532, 0.2535]], "relaxed_in": "r²SCAN", "starting_structure": "a guess, made by putting other elements into another crystal's structure, and relaxing or resizing it with learned potentials"}, "values": {"sites": {"K1": {"Vzz_1e21_V_per_m2": -1.48, "asymmetry": 0.04, "isotope": "39K", "quadrupole_coupling_size_MHz": 2.16, "highest_NQR_line_MHz": 1.08}, "K2": {"Vzz_1e21_V_per_m2": -2.6, "asymmetry": 0.6, "isotope": "39K", "quadrupole_coupling_size_MHz": 3.79, "highest_NQR_line_MHz": 2.0}, "Au": {"Vzz_1e21_V_per_m2": 32.4, "asymmetry": 0.99, "isotope": "197Au", "quadrupole_coupling_size_MHz": 429, "highest_NQR_line_MHz": 247}, "P": {"Vzz_1e21_V_per_m2": -3.7, "asymmetry": 0.79}, "O1": {"Vzz_1e21_V_per_m2": 7.59, "asymmetry": 0.11, "isotope": "17O", "quadrupole_coupling_size_MHz": 4.7, "highest_NQR_line_MHz": 1.41}, "O2": {"Vzz_1e21_V_per_m2": 7.58, "asymmetry": 0.06, "isotope": "17O", "quadrupole_coupling_size_MHz": 4.69, "highest_NQR_line_MHz": 1.41}, "O3": {"Vzz_1e21_V_per_m2": 10.1, "asymmetry": 0.74, "isotope": "17O", "quadrupole_coupling_size_MHz": 6.27, "highest_NQR_line_MHz": 1.73}}}, "ground_state": {"method": "r²SCAN", "program": "dft", "energy_above_hull_meV_per_atom": 0, "magnetic_order": "none"}, "notes_on_the_results": {"notes": ["By Löwdin's projections in the DFT code, Au's d orbitals hold 9.57 electrons, and dxy + dx²−y² − (dxz + dyz)/2 − dz² is −0.19, with z along the axis of Vzz. These counts move charge from anions to cations, so they compare only between sites with like neighbours, and to about 0.03 electron. A positive imbalance makes Vzz more positive, but uneven p orbitals, which aren't counted, often outweigh it.", "The gradient at Au is less sure than the known error says. Those of linear gold(I) were 11 to 38% too small, and those of square-planar gold(III) up to 1.9 mm/s off, most of all where the measured one is near zero.", "Where the asymmetry is near 1, Vzz's sign and axis say little."]}, "run_times": {"this_property": ["r²SCAN single point with electric field gradients (16 atoms, 150 k-points): 36 s on 4 vCPUs (Intel Xeon).", "r²SCAN single point (16 atoms, 150 k-points): 14 s on 16 vCPUs (Intel Xeon).", "Together these used 6.1 vCPU-minutes."]}}